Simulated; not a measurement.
{"formula": "Pt6Zn8Ga", "space_group": "R-3", "property": "Bader charges", "method": {"name": "r²SCAN, with Bader's analysis of the density", "program": "our DFT code", "known_error": "In our tests on over 100 crystals, our DFT code's and VASP's mean charges of an element differed by 0.01 e in the median, and by about 0.3 e at most, in perchlorates, where our DFT code's match a calculation with all the electrons."}, "notes": ["Sites are numbered by element in the order of the structure's list, and are given only where an element's atoms differ by 0.05 e or more.", "A Bader charge is not an oxidation state: in a salt it's usually smaller, and in an alloy it also counts how the atoms share the space.", "Our own script averages the atoms' charges, and gives any maximum of the density on a bond between two like atoms of a non-metal or metalloid to those atoms.", "Electrons between the atoms, as in an electride, count as an atom's unless the density has a maximum there.", "The values leave out spin–orbit coupling."], "structure": {"cell": {"a": 7.333, "c": 15.54}, "sites": [["Pt", "18f", 0.0005, 0.3305, 0.0517], ["Zn", "6c", 0, 0, 0.3326], ["Zn", "18f", 0.0008, 0.3393, 0.8801], ["Ga", "3a", 0, 0, 0]], "relaxed_in": "r²SCAN", "starting_structure": "a calculated one from the Alexandria database"}, "values": {"mean_charges_e": {"Pt": -0.91, "Zn": 0.58, "Ga": 0.82}, "charges_of_unlike_sites_e": {"Zn1": 0.62, "Zn2": 0.57}, "mean_basin_volumes_Å3": {"Pt": 21.0, "Zn": 12.9, "Ga": 12.2}}, "ground_state": {"method": "r²SCAN", "program": "our DFT code", "energy_above_hull_meV_per_atom": 85, "magnetic_order": "none"}, "run_times": {"this_property": ["Our DFT code, r²SCAN single point with Bader charges (15 atoms, 448 k-points): 22 s on 16 vCPUs (Intel Xeon)."]}}